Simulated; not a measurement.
{"formula": "C12H14BrCuN2", "space_group": "P-1", "property": "orbital make-up of the electronic states", "method": {"name": "r²SCAN+rVV10, with Löwdin's projections of the states", "program": "our DFT code", "known_error": "In our tests on 61 crystals, our DFT code and VASP agreed within 0.05 eV on a centre and 1 point on a share nine times in ten, but another choice of orbitals often changes a share by 10 to 60% of itself, and typically moves a centre by 0.1 eV, or by 0.3 for an early metal's d and 0.7 for a metal's p."}, "notes": ["Our DFT code projects the states on free atoms' orbitals, made orthogonal by Löwdin's method, and our own script averages over energy, so counts and shares are approximate.", "A shell's centre is the mean energy of the middle 80% of its filled states, over all its element's atoms, and its marks are the means around their 10% and 90% points. Its count includes its share of the bonds, so a formally empty shell has one too.", "Energies are from the valence-band top, and states are counted down to −12 eV. A shell may have gaps between its marks, so its centre is a mean and needn't be a level. Weight in a distant band can pull a mark far out, and the centre too.", "The shares of the highest filled and the lowest empty state are means over any states that are degenerate with them. Those within 0.3 eV can differ, since a flatter band nearby can outweigh that state.", "The rest of the states lies in shells that aren't named, such as most elements' outer s, or in no orbital, as between the atoms. Most metals' empty p shells aren't projected on, so their neighbours' counts and shares take in part of that weight.", "These states are calculated without spin–orbit coupling, which would split Br 4p.", "The remaining notes are on the crystal's structure and ground state.", "r²SCAN binds monovalent Cu in halides too weakly against divalent Cu and the metal, by 0.3 to 0.5 eV for each Cu atom in our tests against measurement. So it makes the real CuCl, CuBr and CuI unstable, and halides with less Cu too stable.", "r²SCAN+rVV10 puts Cu's and Ag's filled d levels too high, so such a compound's gap is typically 0.6 to 1.1 eV too narrow, and can close."], "caution": "Some of these results are doubtful; see the notes after them.", "values": {"filled_shells": {"N 2p": {"electrons_per_atom": 3.2, "centre_eV": -5.69, "lower_mark_eV": -8.9, "upper_mark_eV": -2.9}, "H 1s": {"electrons_per_atom": 0.6, "centre_eV": -6.63, "lower_mark_eV": -10.0, "upper_mark_eV": -4.4}, "Cu 3d": {"electrons_per_atom": 9.7, "centre_eV": -0.96, "lower_mark_eV": -2.8, "upper_mark_eV": -0.1}, "C 2p": {"electrons_per_atom": 2.7, "centre_eV": -6.05, "lower_mark_eV": -9.6, "upper_mark_eV": -2.9}, "Br 4p": {"electrons_per_atom": 5.7, "centre_eV": -2.09, "lower_mark_eV": -3.0, "upper_mark_eV": -0.7}}, "shares_within_0.3_eV_of_the_valence_band_top_percent": {"Cu 3d": 68, "Br 4p": 15, "N 2p": 6, "C 2p": 2, "H 1s": 1, "the rest": 8}, "shares_within_0.3_eV_of_the_conduction_band_bottom_percent": {"C 2p": 64, "N 2p": 21, "H 1s": 4, "Cu 3d": 1, "the rest": 9}, "shares_of_the_highest_filled_state_percent": {"Cu 3d": 69, "Br 4p": 10, "N 2p": 8, "C 2p": 4, "H 1s": 1, "the rest": 9}, "shares_of_the_lowest_empty_state_percent": {"C 2p": 64, "N 2p": 21, "H 1s": 5, "Cu 3d": 1, "Br 4p": 1, "the rest": 9}}, "structure": {"cell": {"a": 7.612, "b": 8.824, "c": 9.738, "alpha": 95.81, "beta": 104.34, "gamma": 109.67}, "sites": [["N", "2i", 0.0542, 0.3434, 0.1877], ["N", "2i", 0.314, 0.5804, 0.9599], ["H", "2i", -0.0015, 0.1635, 0.0119], ["H", "2i", 0.0912, 0.5032, 0.3707], ["H", "2i", 0.0663, 0.7174, 0.5063], ["H", "2i", 0.1534, 0.0688, 0.8789], ["H", "2i", 0.1573, 0.1418, 0.6183], ["H", "2i", 0.2114, 0.3425, 0.8448], ["H", "2i", 0.211, 0.0035, 0.5044], ["H", "2i", 0.3787, 0.1092, 0.6756], ["H", "2i", 0.3621, 0.4158, 0.6514], ["H", "2i", 0.4036, 0.3649, 0.4334], ["H", "2i", 0.3131, 0.1559, 0.3423], ["H", "2i", 0.4114, 0.0799, 0.1305], ["H", "2i", 0.4479, 0.7524, 0.538], ["H", "2i", 0.4326, 0.8246, 0.0592], ["Cu", "2i", 0.1721, 0.5178, 0.0965], ["C", "2i", -0.0139, 0.1848, 0.12], ["C", "2i", 0.0346, 0.3741, 0.32], ["C", "2i", 0.0528, 0.7486, 0.613], ["C", "2i", 0.1015, 0.9438, 0.8192], ["C", "2i", 0.1245, 0.9128, 0.6827], ["C", "2i", 0.2226, 0.0489, 0.6159], ["C", "2i", 0.2981, 0.469, 0.8478], ["C", "2i", 0.3805, 0.5116, 0.7389], ["C", "2i", 0.4212, 0.7388, 0.9663], ["C", "2i", 0.4408, 0.2704, 0.3802], ["C", "2i", 0.4833, 0.6762, 0.7411], ["C", "2i", 0.4934, 0.2095, 0.1391], ["Br", "2i", 0.2099, 0.7805, 0.252]], "relaxed_in": "r²SCAN+rVV10", "starting_structure": "a measured one from the Crystallography Open Database"}, "ground_state": {"method": "r²SCAN+rVV10", "program": "our DFT code", "energy_above_hull_meV_per_atom": 162, "magnetic_order": "none"}, "notes_on_the_results": {"notes": ["What a shell has below the lowest energy that is counted, as in the 2s bands of N, O and F, is left out, so its count can be short. That limit may run through a band here, so the marks and centres of H 1s may depend on it.", "The remaining notes are on the crystal's structure and ground state.", "Its volume ends 8% smaller than in the measured structure from which it began. The calculation leaves out thermal and zero-point expansion."]}, "run_times": {"this_property": ["Our DFT code, r²SCAN+rVV10 single point with density of states (60 atoms, 36 k-points, 336-point k-mesh for the density of states): 2.1 min on 16 vCPUs (Intel Xeon)."]}}